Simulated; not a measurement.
{"formula": "Mg7Pd", "space_group": "R-3m", "property": "plasma frequency and Fermi velocity", "method": {"name": "r²SCAN", "program": "The DFT code and BoltzTraP2 26.3.1", "known_error": "In our tests on 28 metals, its plasma frequencies missed the measured ones by 13% in the median and were mostly too high, most of all in the magnets Fe and FeSn, at 1.7 and 2.6 times the measured."}, "notes": ["BoltzTraP2 interpolated the bands from 396 irreducible k-points. The sums over the Fermi surface are at 300 K, without spin–orbit coupling. The plasma frequency is Drude's, unscreened. All electrons are taken to have one mean free path λ, which isn't calculated. Correlations that make electrons heavier are left out."], "values": {"plasma_frequency_eV": 6.2, "rms_fermi_velocity_1e5_m_per_s": 9.97, "resistivity_times_mean_free_path_1e-16_ohm_m2": 13.4, "lowest_plasma_frequency_eV": 5.79, "highest_plasma_frequency_eV": 6.39, "resistivity_times_mean_free_path_along_best_axis_1e-16_ohm_m2": 12.7, "resistivity_times_mean_free_path_along_worst_axis_1e-16_ohm_m2": 15.1}, "structure": {"cell": {"a": 4.845, "c": 23.675}, "sites": [["Mg", "3a", 0, 0, 0], ["Mg", "6c", 0, 0, 0.1308], ["Mg", "6c", 0, 0, 0.2518], ["Mg", "6c", 0, 0, 0.3835], ["Pd", "3b", 0, 0, 0.5]], "relaxed_in": "r²SCAN", "starting_structure": "a calculated one from the Alexandria database"}, "ground_state": {"method": "r²SCAN", "program": "dft", "energy_above_hull_meV_per_atom": 58, "magnetic_order": "none"}, "notes_on_the_results": {"notes": ["The plasma frequency is 6.39 eV in the ab plane and 5.79 along c, with a root mean square of 6.20. On their own k-mesh, these sums have 0.30 states per eV and atom at the Fermi level.", "The resistivity times λ is 12.7 × 10⁻¹⁶ Ω m² in the ab plane and 15.1 along c, with a harmonic mean of 13.4."]}, "run_times": {"this_property": ["r²SCAN single point with band energies, 2 runs (8 atoms, 256 k-points): 10 s (bands at 58 k-points) and 15 s (bands at 144 k-points) on 4 vCPUs (AMD EPYC).", "r²SCAN single point with band energies, 3 runs (8 atoms, 256 k-points): from 7 s (bands at 320 k-points) to 9 s (bands at 396 k-points) on 16 vCPUs (AMD EPYC), summing to 24 s.", "BoltzTraP2, band interpolation and Boltzmann transport, 3 runs (8 atoms, 6 bands): from 8 s (144 irreducible k-points) to 14 s (58 irreducible k-points) on 4 vCPUs (AMD EPYC), summing to 33 s.", "Together these used 10 vCPU-minutes."]}}